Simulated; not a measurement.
{"formula": "Ag8AuF6", "space_group": "P-3", "property": "orbital make-up of the electronic states", "method": {"name": "r²SCAN, with Löwdin's projections of the states", "program": "our DFT code", "known_error": "In our tests on 61 crystals, our DFT code and VASP agreed within 0.05 eV on a centre and 1 point on a share nine times in ten, but another choice of orbitals often changes a share by 10 to 60% of itself, and typically moves a centre by 0.1 eV, or by 0.3 for an early metal's d and 0.7 for a metal's p."}, "notes": ["Our DFT code projects the states on free atoms' orbitals, made orthogonal by Löwdin's method, and our own script averages over energy, so counts and shares are approximate.", "A shell's centre is the mean energy of the middle 80% of its filled states, over all its element's atoms, and its marks are the means around their 10% and 90% points. Its count includes its share of the bonds, so a formally empty shell has one too.", "What a shell has below the lowest energy that is counted, as in the 2s bands of N, O and F, is left out, so its count can be short.", "Energies are from the Fermi level, and states are counted down to −12 eV. A shell may have gaps between its marks, so its centre is a mean and needn't be a level. Weight in a distant band can pull a mark far out, and the centre too.", "Densities of states are of both spins, and are converged to about 5%, except beside narrow peaks and in dips. Those at the Fermi level are averaged over about 0.1 eV, so beside a steep edge they take in its tail.", "These states are calculated without spin–orbit coupling, which would split Au 5d."], "caution": "Some of these results are doubtful; see the notes after them.", "values": {"filled_shells": {"Ag 4d": {"electrons_per_atom": 9.8, "centre_eV": -2.97, "lower_mark_eV": -4.8, "upper_mark_eV": -1.6}, "Au 5d": {"electrons_per_atom": 9.9, "centre_eV": -3.03, "lower_mark_eV": -4.4, "upper_mark_eV": -1.5}, "F 2p": {"electrons_per_atom": 5.7, "centre_eV": -4.27, "lower_mark_eV": -5.7, "upper_mark_eV": -1.6}}, "states_at_the_fermi_level_per_eV_per_atom": 0.11, "mean_states_per_eV_per_atom_in_ranges_from_the_fermi_level": {"−1.5 to 0 eV": 0.52, "−0.3 to 0 eV": 0.12, "0 to 0.3 eV": 0.11, "0 to 1.5 eV": 0.13}, "shares_at_the_fermi_level_percent": {"Ag 4d": 22, "F 2p": 19, "Au 5d": 1, "the rest": 57}, "states_at_the_fermi_level_per_eV_per_atom_of_its_element": {"Ag 4d": 0.046, "Au 5d": 0.014, "F 2p": 0.053}}, "structure": {"cell": {"a": 6.53, "c": 6.296}, "sites": [["Ag", "2d", "1/3", "2/3", 0.0862], ["Ag", "6g", 0.0925, 0.3805, 0.7418], ["Au", "1a", 0, 0, 0], ["F", "6g", 0.0903, 0.3877, 0.3607]], "relaxed_in": "r²SCAN", "starting_structure": "a calculated one from the Alexandria database"}, "ground_state": {"method": "r²SCAN", "program": "our DFT code", "energy_above_hull_meV_per_atom": 107, "magnetic_order": "none"}, "notes_on_the_results": {"notes": ["Within 1.5 eV of the Fermi level the density of states, per eV and atom and averaged over about 0.1 eV, is highest (1.86) at the lower end of that range. Within 1.5 eV of the Fermi level it is lowest (0.058) at −0.60 eV.", "The rest of the states lies in shells that aren't named, such as most elements' outer s, or in no orbital, as between the atoms. At the Fermi level it is so large that the named shells are a poor description. Most metals' empty p shells aren't projected on, so their neighbours' counts and shares take in part of that weight."]}, "run_times": {"this_property": ["Our DFT code, r²SCAN single point with density of states (15 atoms, 294 k-points, 1,584-point k-mesh for the density of states): 50 s on 16 vCPUs (Intel Xeon)."]}}